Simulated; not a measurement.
{"formula": "Zr4CuC2", "space_group": "Cmcm", "property": "orbital make-up of the electronic states", "method": {"name": "r²SCAN, with Löwdin's projections of the states", "program": "our DFT code", "known_error": "In our tests on 61 crystals, our DFT code and VASP agreed within 0.05 eV on a centre and 1 point on a share nine times in ten, but another choice of orbitals often changes a share by 10 to 60% of itself, and typically moves a centre by 0.1 eV, or by 0.3 for an early metal's d and 0.7 for a metal's p."}, "notes": ["Our DFT code projects the states on free atoms' orbitals, made orthogonal by Löwdin's method, and our own script averages over energy, so counts and shares are approximate.", "A shell's centre is the mean energy of the middle 80% of its filled states, over all its element's atoms, and its marks are the means around their 10% and 90% points. Its count includes its share of the bonds, so a formally empty shell has one too.", "Energies are from the Fermi level, and states are counted down to −12 eV, or −17 for Zr 4d and C 2p. A shell may have gaps between its marks, so its centre is a mean and needn't be a level. Weight in a distant band can pull a mark far out, and the centre too.", "Densities of states are of both spins, and are converged to about 5%, except beside narrow peaks and in dips. Those at the Fermi level are averaged over about 0.1 eV, so beside a steep edge they take in its tail.", "The rest of the states lies in shells that aren't named, such as most elements' outer s, or in no orbital, as between the atoms. Most metals' empty p shells aren't projected on, so their neighbours' counts and shares take in part of that weight."], "values": {"filled_shells": {"Zr 4d": {"electrons_per_atom": 2.9, "centre_eV": -2.14, "lower_mark_eV": null, "upper_mark_eV": -0.4}, "Cu 3d": {"electrons_per_atom": 9.6, "centre_eV": -3.51, "lower_mark_eV": -3.9, "upper_mark_eV": -2.9}, "C 2p": {"electrons_per_atom": 3.3, "centre_eV": -2.81, "lower_mark_eV": -4.3, "upper_mark_eV": -1.7}}, "states_at_the_fermi_level_per_eV_per_atom": 0.59, "mean_states_per_eV_per_atom_in_ranges_from_the_fermi_level": {"−1.5 to 0 eV": 0.66, "−0.3 to 0 eV": 0.63, "0 to 0.3 eV": 0.49, "0 to 1.5 eV": 0.46}, "shares_at_the_fermi_level_percent": {"Zr 4d": 76, "C 2p": 6, "Cu 3d": 5, "the rest": 14}, "states_at_the_fermi_level_per_eV_per_atom_of_its_element": {"Zr 4d": 0.78, "Cu 3d": 0.19, "C 2p": 0.11}}, "structure": {"cell": {"a": 3.384, "b": 11.214, "c": 11.868}, "sites": [["Zr", "4a", 0, 0, 0], ["Zr", "4c", 0, 0.4337, 0.25], ["Zr", "8f", 0, 0.2645, 0.6091], ["Cu", "4c", 0, 0.1131, 0.25], ["C", "8f", 0, 0.3636, 0.0599]], "relaxed_in": "r²SCAN", "starting_structure": "a calculated one from the Alexandria database"}, "ground_state": {"method": "r²SCAN", "program": "our DFT code", "energy_above_hull_meV_per_atom": 36, "magnetic_order": "none"}, "notes_on_the_results": {"notes": ["Part of Zr 4d lies far down, among the s bands, which pull its lower mark down to −6.2 eV, so that isn't given as a value.", "Within 1.5 eV of the Fermi level the density of states, per eV and atom and averaged over about 0.1 eV, is highest (0.91) at −0.70 eV. It stays above half of that from −1.28 to +0.72 eV. Within 1.5 eV of the Fermi level it is lowest (0.076) at the lower end of that range."]}, "run_times": {"this_property": ["Our DFT code, r²SCAN single point with density of states (14 atoms, 363 k-points, 2,400-point k-mesh for the density of states): 55 s on 16 vCPUs (AMD EPYC)."]}}